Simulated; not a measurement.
{"title": "C₂H₂(g) → C₂H₂*, at the two atoms of the upper terrace's last dimer (bare Si and bare Si) on Si(001)-2×1 with rebonded SB steps", "sort": "addition to dangling bonds", "process": "epitaxy on Si from the vapour, or its doping, pretreatment or contamination", "equation": "C₂H₂(g) → C₂H₂*", "surface": "Si(001)-2×1 with rebonded SB steps: a strip of the top layer, three dimers long, that repeats every eight surface spacings. The steps cross its dimer rows, and the lower terrace's first atoms are bonded to their edges. It is clean. The site is the two atoms of the upper terrace's last dimer (Si and Si), which are bare. In the equation, * marks a group on the surface.", "molecules": ["acetylene"], "series": [{"series": "addition to dangling bonds, as the reaction changes (crystal: Si; face: (001)-2×1 with rebonded SB steps; cover of the other sites: none; at the two atoms of the upper terrace's last dimer (bare Si and bare Si))", "what_changes": "the reaction", "here": "C₂H₂(g) → C₂H₂*"}, {"series": "addition to dangling bonds, as the site changes (reaction: C₂H₂(g) → C₂H₂*; crystal: Si; face: (001)-2×1 with rebonded SB steps; cover of the other sites: none)", "what_changes": "the site", "here": "at the two atoms of the upper terrace's last dimer (bare Si and bare Si)"}, {"series": "addition to dangling bonds, as the cover of the other sites changes (reaction: C₂H₂(g) → C₂H₂*; crystal: Si; face: (001)-2×1 with rebonded SB steps; at the two atoms of the upper terrace's last dimer (bare Si and bare Si))", "what_changes": "the cover of the other sites", "here": "none"}], "method": {"slab": "The slab has 7 atomic layers, and was built at the bulk's r²SCAN+rVV10 lattice constants. Its lowest two layers are held, as is the underside's ending of H. The top's reconstruction and cover were chosen, and weren't tested against others. For this record DFT relaxed all but the 128 held atoms of the slab's 268 (Si₂₀₄H₆₄), in a periodic cell of 15.37 by 30.75 Å at 90° (4.73 nm²) that is 25 Å high.", "dft": "Plane-wave PAW DFT in our DFT code, with a cutoff of 510 eV (around which the plane waves fade out), the single k-point (0.25, 0.25), Gaussian smearing of 0.02 eV and a dipole correction. Each gas is one molecule in a box, at the same cutoff. Structures were converged on r²SCAN+rVV10's own forces, to 0.03 eV/Å unless a doubt says otherwise, by our optimiser, in which a learned potential only chooses the next point. Each energy is then a single point with a search for lower electronic states, magnetic ones included. The values in HSE06-D3(BJ), rev-vdW-DF2 and RPBE are such single points on r²SCAN+rVV10's structures, and not those methods' own minima or saddles. RPBE has no dispersion term, so can put a state that dispersion binds, as it does a large adsorbed molecule, far too high.", "search": "Paths were searched with the potential PET-MAD (PET-MAD-S 1.6, learned from r²SCAN without spin), with D3(BJ) added. From 1 choice of reacting atoms it relaxed 97 poses with the bonds half made, tried to climb from 4 of them to saddles, and drove the bonds from 10 other starts, and found 9 paths, repeats included. One of the lowest paths was then tried in DFT. A lower path, or another reaction altogether, may exist. Any barrier between the gas and the path's start wasn't searched for in DFT.", "zero_point_terms": "They are harmonic, from the vibrations of 11 atoms at and around the reacting bonds, with all the others held. Each is for r²SCAN+rVV10's own states, and needn't suit a method whose value is between others.", "warnings": "The optimiser's points go through the program's interface for dynamics, which can warn of a trajectory's energy whenever the search jumps to an unrelated structure. A real change of electronic state at a given structure shows against its single point, and is then listed as a doubt."}, "known_errors": ["This sort of step missed our check against measurements. Against the measured activation energy of acetylene's sticking on Si(001), with zero-point terms added and the lowest of our mechanisms, r²SCAN+rVV10 was 0.50 eV too low (311% of its size). On the same structures the error was 0.48 eV (302%) in HSE06-D3(BJ), 0.41 eV (255%) in rev-vdW-DF2, 0.01 eV (6%) in RPBE. An apparent activation energy of sticking is only a rough measure of the saddle's energy from the gas.", "In 94 random steps of this kind, a second search with two to four times the tries found a path more than 0.1 eV lower, or one with no barrier, in 6, where barriers averaged 1.0 eV. Six slower ones hadn't ended, and neither search can find a mechanism that wasn't among its routes.", "On our structures, mostly of non-metals, VASP's single points repeated 133 of r²SCAN+rVV10's barriers to 0.008 eV on average (1% of their mean size), and 159 reaction energies to 0.012 eV (1%). A finer k-mesh moved such values by under 0.01 eV on average (under 1%), and by 0.17 eV at most.", "Energies are electronic ones, extrapolated to no smearing, with no zero-point, thermal or entropy terms and no spin–orbit coupling. They hold for this slab and coverage, and the slab's size wasn't varied for this case."], "doubts": ["Some of these results are doubtful; see the notes after them."], "reacting_bonds": {"site_and_mechanism": "one C atom bonds to each site", "bonds_to_form": ["C269–Si3", "C270–Si4"]}, "outcome": "No barrier was found along this path. DFT followed it downhill to the reacted state. It starts 0.08 eV below the reactants apart, with the gas's nearest atom 4.4 Å from one of the surface's. The gas can also stay whole, as the adsorbed complex, and the barrier from that is unknown.", "values": [{"quantity": "barrier from the path's start to its end", "definition": "No saddle was found, in r²SCAN+rVV10. The other methods didn't test that.", "eV": {"r²SCAN+rVV10": 0.0}}, {"quantity": "adsorption energy, with the surface already a radical", "definition": "The energy of the adsorbed complex less that of the reactants apart. In that state the surface already has unpaired spins, so the gas isn't merely adsorbed. Only places near the reacting sites were searched.", "eV": null, "withheld_because": ["The single point of the adsorbed complex, whose energy is the one used, lies 0.46 eV below the run that made its structure, so the two are probably in different electronic states."]}, {"quantity": "reaction energy", "definition": "The energy of the path's end less that of the reactants apart. It's negative where the step releases energy. The product is the minimum in which this path ends, and may not be the lowest.", "eV": {"r²SCAN+rVV10": -2.99, "HSE06-D3(BJ)": -3.07, "rev-vdW-DF2": -2.74, "RPBE": -2.38}, "agreement": "The slab's 3 methods with dispersion agree on the sign, and span 0.33 eV, or 11% of r²SCAN+rVV10's value. RPBE, without dispersion, has the same sign as r²SCAN+rVV10.", "zero_point_term_to_add_eV": {"r²SCAN+rVV10": 0.14}}], "notes": ["HSE06-D3(BJ)'s values are less sure, since the program warned of the surface before the step, the path's end and the adsorbed complex (dispersion reference change)."], "states": {"about": "All of these are r²SCAN+rVV10's, unless a key names another method. An atom's number is its place in the cell, and a bonded neighbour is any atom within about 1.3 times the sum of the covalent radii, which at a saddle can be a mere contact. Energies count from the surface before the step, with any arriving gas far away. Stiff vibrations are the harmonic ones above 1300 cm⁻¹, of the atoms around the reacting bonds alone. Bader's charges are left out where their basins were doubtful, and on a slab with covalent bonds between like atoms, where their signs can mislead. Löwdin's are on another scale, and are too positive by the electrons that their orbitals miss, as their mean shows. Atoms' moments are Hirshfeld's. A slab's gap and edges are those of the whole thin slab at its k-points, surface states and underside included, so they aren't the material's own. Those points omit Γ, so they can overstate even the slab's gap, and serve only to compare states. Where a molecule has no bound empty level, its LUMO is a state of its box. The dipole is the whole cell's, and is positive where its positive end is on top.", "in_order": [{"state": "the surface before the step", "is": "a minimum", "bonded_neighbours_Å": {"Si3": "Si4 2.31, Si27 2.44, Si31 2.46", "Si4": "Si3 2.31, Si28 2.35, Si32 2.43, Si59 2.86"}, "loewdin_charges_e": {"Si3": -0.09, "Si4": 0.18, "mean of all atoms": 0.04}, "gap_eV": {"r²SCAN+rVV10": 0.39, "HSE06-D3(BJ)": 0.65}, "band_edges_from_the_vacuum_eV": {"r²SCAN+rVV10": {"highest_filled": -5.05, "lowest_empty": -4.66}, "HSE06-D3(BJ)": {"highest_filled": -5.15, "lowest_empty": -4.49}}, "dipole_e_Å": -0.39}, {"state": "the arriving gas", "is": "a molecule of C₂H₂", "stiff_vibrations_per_cm": [2062, 3416, 3518], "bonded_neighbours_Å": {"C269": "H272 1.06, C270 1.20", "C270": "H271 1.06, C269 1.20"}, "loewdin_charges_e": {"C269": -0.16, "C270": -0.16, "mean of all atoms": 0.05}, "homo_lumo_gap_eV": {"r²SCAN+rVV10": 7.35, "HSE06-D3(BJ)": 7.76}}, {"state": "the adsorbed complex", "is": "a minimum off the path, the lowest that was found with the gas whole, which may lie at another site", "lengths_Å": {"C270–Si3": 1.96, "C269–Si3": 2.83}, "stiff_vibrations_per_cm": [1645, 3095, 3164], "bonded_neighbours_Å": {"Si3": "C270 1.96, Si4 2.37, Si27 2.44, Si31 2.45", "C269": "H272 1.08, C270 1.28", "C270": "H271 1.09, C269 1.28, Si3 1.96"}, "loewdin_charges_e": {"Si3": 0.33, "C269": -0.1, "C270": -0.36, "mean of all atoms": 0.04}, "moments_muB": {"cell": 0.0, "C269": 0.67, "Si23": -0.54, "Si7": -0.14, "Si8": 0.14}, "gap_eV": {"r²SCAN+rVV10": 0.13, "HSE06-D3(BJ)": 0.39}, "dipole_e_Å": -0.28, "other_bonds_since_the_reactants": "Si3–C270 formed"}, {"state": "the path's start", "is": "no minimum, but the point from which DFT's free relaxation began, as the potential's search placed it", "energy_eV": -0.08, "lengths_Å": {"C269–Si3": 4.5, "C270–Si4": 4.46}}, {"state": "the path's end", "is": "a minimum", "energy_eV": -2.99, "lengths_Å": {"C269–Si3": 1.89, "C270–Si4": 1.9}, "stiff_vibrations_per_cm": [1493, 3094, 3119], "bonded_neighbours_Å": {"Si3": "C269 1.89, Si4 2.37, Si27 2.43, Si31 2.44", "Si4": "C270 1.90, Si3 2.37, Si28 2.41, Si32 2.43", "C269": "H272 1.09, C270 1.35, Si3 1.89", "C270": "H271 1.09, C269 1.35, Si4 1.90"}, "loewdin_charges_e": {"Si3": 0.32, "Si4": 0.32, "C269": -0.33, "C270": -0.33, "mean of all atoms": 0.04}, "gap_eV": {"r²SCAN+rVV10": 0.4, "HSE06-D3(BJ)": 0.67}, "dipole_e_Å": -0.1}]}, "structures": {"about": "Positions in Å of the reacting groups and the atoms that hold them, with the vacuum along +z. The slab is periodic in its plane, so two bonded atoms may be printed a cell apart. The minima and saddles are r²SCAN+rVV10's.", "the path's start": "Si3 8.32 15.01 15.06; Si4 10.55 14.94 14.43; Si27 7.73 13.16 13.57; Si28 11.49 12.94 13.62; Si31 7.79 17.08 13.84; Si32 11.43 17.12 13.81; Si59 9.62 13.39 12.21; C269 10.44 15.01 19.03; C270 11.61 14.96 18.76; H271 12.65 14.91 18.54; H272 9.41 15.05 19.28", "the path's end": "Si3 8.43 15.04 14.84; Si4 10.80 14.98 14.83; Si27 7.72 13.11 13.55; Si28 11.48 13.01 13.60; Si31 7.76 17.16 13.82; Si32 11.46 17.10 13.83; Si59 9.63 13.37 12.19; C269 8.94 15.04 16.67; C270 10.29 15.03 16.65; H271 10.90 15.05 17.56; H272 8.34 15.06 17.58"}, "notes_on_the_results": {"doubts": ["Each slab's structure was made without spin, and wasn't made again where a single point found a lower state, to keep the steps buckled. ", "In the adsorbed complex the surface's own atoms have moments of 1.5 μB in all, where they had almost none. So an electron has already passed, or a bond has opened, and any value that counts from that state isn't from the unreacted gas."]}, "run_times": ["relaxations with the learned potential PET-MAD and D3(BJ) (268 atoms): 100 s on 8 vCPUs (AMD EPYC).", "r²SCAN+rVV10 relaxation in our DFT code, with the learned potential PET-MAD choosing the steps, 6 runs (268 to 272 atoms): 208 to 682 s each on 16 vCPUs (AMD EPYC, Intel Xeon).", "a run of our DFT code that needed more memory, 10 runs (268 to 272 atoms): 148 to 1,108 s each on 16 vCPUs (AMD EPYC, Intel Xeon).", "r²SCAN+rVV10 single point in our DFT code, with a search for lower electronic states, 8 runs (268 to 272 atoms): 359 to 2,859 s each on 32 vCPUs (AMD EPYC, Intel Xeon).", "search for the step's paths with the learned potential PET-MAD and D3(BJ) (272 atoms): 5,357 s on 16 vCPUs (AMD EPYC).", "r²SCAN+rVV10 relaxation of a molecule in our DFT code, with the learned potential PET-MAD choosing the steps (4 atoms): 30 s on 8 vCPUs (AMD EPYC).", "r²SCAN+rVV10 single point of a molecule in our DFT code, with a search for lower electronic states (4 atoms): 27 s on 8 vCPUs (AMD EPYC).", "r²SCAN+rVV10 search for saddles and their ends in our DFT code, with the learned potential PET-MAD choosing the steps (272 atoms): 2,966 s on 16 vCPUs (AMD EPYC).", "rev-vdW-DF2 single point of a molecule in our DFT code, with a search for lower electronic states (4 atoms): 10 s on 8 vCPUs (AMD EPYC).", "RPBE single point of a molecule in our DFT code, with a search for lower electronic states (4 atoms): 5 s on 8 vCPUs (AMD EPYC).", "HSE06-D3(BJ) single point of a molecule in our DFT code, with a search for lower electronic states (4 atoms): 11 s on 8 vCPUs (AMD EPYC).", "rev-vdW-DF2 single point in our DFT code, with a search for lower electronic states (268 atoms): 178 s on 32 vCPUs (AMD EPYC).", "RPBE single point in our DFT code, with a search for lower electronic states (268 atoms): 358 s on 16 vCPUs (AMD EPYC).", "HSE06-D3(BJ) single point in our DFT code, with a search for lower electronic states (268 atoms): 55 s on one H200.", "rev-vdW-DF2 single points on 2 structures in our DFT code, with a search for lower electronic states (272 atoms): 504 s on 32 vCPUs (AMD EPYC).", "RPBE single points on 2 structures in our DFT code, with a search for lower electronic states (272 atoms): 1,577 s on 16 vCPUs (AMD EPYC).", "HSE06-D3(BJ) single points on 2 structures in our DFT code, with a search for lower electronic states (272 atoms): 147 s on one H100.", "r²SCAN+rVV10 force constants by finite differences in our DFT code, 3 runs (268 to 272 atoms): 1,745 to 5,047 s each on 16 vCPUs (AMD EPYC, Intel Xeon).", "r²SCAN+rVV10 force constants by finite differences in our DFT code (4 atoms): 42 s on 8 vCPUs (AMD EPYC)."]}